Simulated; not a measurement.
{"title": "SiH₂Cl₂(g) → SiHCl₂* + H*, at the two atoms of one dimer (bare Si and bare As) on Si(001)-2×1", "sort": "dissociative adsorption", "process": "epitaxy on Si from the vapour, or its doping, pretreatment or contamination", "equation": "SiH₂Cl₂(g) → SiHCl₂* + H*", "surface": "Si(001)-2×1: rows of dimers, eight to a cell. It is clean. The site is the two atoms of one dimer (Si and As), which are bare. In the equation, * marks a group on the surface.", "molecules": ["dichlorosilane"], "series": [{"series": "dissociative adsorption, as the site's atoms change (reaction: SiH₂Cl₂(g) → SiHCl₂* + H*; crystal: Si; face: (001)-2×1; cover of the other sites: none; site: the two atoms of one dimer)", "what_changes": "the site's atoms", "here": "at the two atoms of one dimer (bare Si and bare As)"}, {"series": "dissociative adsorption, as the reaction changes (crystal: Si; face: (001)-2×1; cover of the other sites: none; at the two atoms of one dimer (bare Si and bare As))", "what_changes": "the reaction", "here": "SiH₂Cl₂(g) → SiHCl₂* + H*"}], "method": {"slab": "The slab has 7 atomic layers, and was built at the bulk's r²SCAN+rVV10 lattice constants. Its lowest two layers are held, as is the underside's ending of H. The top's reconstruction and cover were chosen, and weren't tested against others. For this record DFT relaxed all but the 64 held atoms of the slab's 144 (Si₁₁₁AsH₃₂), in a periodic cell of 15.37 by 15.37 Å at 90° (2.36 nm²) that is 25 Å high.", "dft": "Plane-wave PAW DFT in our DFT code, with a cutoff of 510 eV (around which the plane waves fade out), the single k-point (0.25, 0.25), Gaussian smearing of 0.02 eV and a dipole correction. Each gas is one molecule in a box, at the same cutoff. Structures were converged on r²SCAN+rVV10's own forces, to 0.03 eV/Å unless a doubt says otherwise, by our optimiser, in which a learned potential only chooses the next point. Each energy is then a single point with a search for lower electronic states, magnetic ones included. The values in HSE06-D3(BJ), rev-vdW-DF2 and RPBE are such single points on r²SCAN+rVV10's structures, and not those methods' own minima or saddles. RPBE has no dispersion term, so can put a state that dispersion binds, as it does a large adsorbed molecule, far too high.", "search": "Paths were searched with the potential PET-MAD (PET-MAD-S 1.6, learned from r²SCAN without spin), with D3(BJ) added. From 2 choices of reacting atoms it relaxed 313 poses with the bonds half made, tried to climb from 35 of them to saddles, and drove the bonds from 30 other starts, and found 21 paths, repeats included. The choices were of these sorts: SiHCl₂ goes to the Si atom and H to the As atom; SiHCl₂ goes to the As atom and H to the Si atom. Some of those tries were on this slab with its other bare atoms of group IV capped by H, since the potential can let them catch the fragments. A saddle from there was only a first guess on the bare slab. 3 of the lowest paths were then tried in DFT. The record gives one that runs downhill from the gas if there is one, and otherwise the lowest, preferring those without side reactions. Each saddle has a negative curvature in DFT, and was followed down on both sides. A lower path, or another reaction altogether, may exist. Any barrier between the gas and the path's start wasn't searched for in DFT.", "zero_point_terms": "They are harmonic, from the vibrations of 11 atoms at and around the reacting bonds, with all the others held. Each is for r²SCAN+rVV10's own states, and needn't suit a method whose value is between others.", "warnings": "The optimiser's points go through the program's interface for dynamics, which can warn of a trajectory's energy whenever the search jumps to an unrelated structure. A real change of electronic state at a given structure shows against its single point, and is then listed as a doubt."}, "known_errors": ["This sort of step missed our check against measurements. Against 3 measured activation energies of hydrides' and HCl's sticking on Si(001) and Ge(001), with zero-point terms added and the lowest of our mechanisms for each, r²SCAN+rVV10 was off by 0.33 eV on average (98% of their mean size), and too low in each. On the same structures the error was 0.26 eV (77%) in HSE06-D3(BJ), 0.21 eV (62%) in rev-vdW-DF2, 0.19 eV (57%) in RPBE. An apparent activation energy of sticking is only a rough measure of the saddle's energy from the gas.", "In 94 random steps of this kind, a second search with two to four times the tries found a path more than 0.1 eV lower, or one with no barrier, in 6, where barriers averaged 1.0 eV. Six slower ones hadn't ended, and neither search can find a mechanism that wasn't among its routes.", "On our structures, mostly of non-metals, VASP's single points repeated 133 of r²SCAN+rVV10's barriers to 0.008 eV on average (1% of their mean size), and 159 reaction energies to 0.012 eV (1%). A finer k-mesh moved such values by under 0.01 eV on average (under 1%), and by 0.17 eV at most.", "Energies are electronic ones, extrapolated to no smearing, with no zero-point, thermal or entropy terms and no spin–orbit coupling. They hold for this slab and coverage, and the slab's size wasn't varied for this case."], "reacting_bonds": {"site_and_mechanism": "SiHCl₂ goes to the As atom and H to the Si atom", "bonds_to_form": ["Si145–As12", "H148–Si11"], "bonds_to_break": ["Si145–H148"]}, "outcome": "One saddle was found on the path.", "values": [{"quantity": "barrier", "definition": "The energy of the saddle less that of the adsorbed complex. The path itself starts 0.38 eV above the latter, and no barrier between those two was calculated.", "eV": {"r²SCAN+rVV10": 0.71, "HSE06-D3(BJ)": 0.81, "rev-vdW-DF2": 0.69, "RPBE": 0.6}, "agreement": "The slab's 3 methods with dispersion span 0.12 eV, or 17% of r²SCAN+rVV10's value.", "zero_point_term_to_add_eV": {"r²SCAN+rVV10": -0.03}}, {"quantity": "saddle's energy from the gas", "definition": "The energy of the saddle less that of the reactants apart. It's negative where the saddle lies below the gas's level.", "eV": {"r²SCAN+rVV10": 0.25, "HSE06-D3(BJ)": 0.17, "rev-vdW-DF2": 0.23, "RPBE": 0.8}, "agreement": "The slab's 3 methods with dispersion agree on the sign, and span 0.08 eV, or 32% of r²SCAN+rVV10's value. RPBE, without dispersion, has the same sign as r²SCAN+rVV10.", "zero_point_term_to_add_eV": {"r²SCAN+rVV10": -0.02}}, {"quantity": "reverse barrier", "definition": "The energy of the saddle less that of the path's end.", "eV": {"r²SCAN+rVV10": 1.5, "HSE06-D3(BJ)": 1.59, "rev-vdW-DF2": 1.4, "RPBE": 1.29}, "agreement": "The slab's 3 methods with dispersion span 0.19 eV, or 13% of r²SCAN+rVV10's value.", "zero_point_term_to_add_eV": {"r²SCAN+rVV10": -0.04}}, {"quantity": "largest rise", "definition": "Each method's own largest rise from one state to a later one, between the reactants and the products, among the states that it calculated. In r²SCAN+rVV10 it's from the adsorbed complex to the saddle.", "eV": {"r²SCAN+rVV10": 0.71, "HSE06-D3(BJ)": 0.81, "rev-vdW-DF2": 0.69, "RPBE": 0.8}, "agreement": "The slab's 3 methods with dispersion span 0.12 eV, or 17% of r²SCAN+rVV10's value.", "zero_point_term_to_add_eV": {"r²SCAN+rVV10": -0.03}}, {"quantity": "adsorption energy", "definition": "The energy of the adsorbed complex less that of the reactants apart. It's negative where the gas binds, before it reacts. Only places near the reacting sites were searched.", "eV": {"r²SCAN+rVV10": -0.46, "HSE06-D3(BJ)": -0.64, "rev-vdW-DF2": -0.47, "RPBE": 0.21}, "agreement": "The slab's 3 methods with dispersion agree on the sign, and span 0.18 eV, or 39% of r²SCAN+rVV10's value. RPBE, without dispersion, has the opposite sign to r²SCAN+rVV10.", "zero_point_term_to_add_eV": {"r²SCAN+rVV10": 0.01}}, {"quantity": "reaction energy", "definition": "The energy of the path's end less that of the reactants apart. It's negative where the step releases energy. The product is the minimum in which this path ends, and may not be the lowest.", "eV": {"r²SCAN+rVV10": -1.25, "HSE06-D3(BJ)": -1.42, "rev-vdW-DF2": -1.17, "RPBE": -0.49}, "agreement": "The slab's 3 methods with dispersion agree on the sign, and span 0.25 eV, or 20% of r²SCAN+rVV10's value. RPBE, without dispersion, has the same sign as r²SCAN+rVV10.", "zero_point_term_to_add_eV": {"r²SCAN+rVV10": 0.02}}], "rate_constants": {"about": "log₁₀ of rates in s⁻¹ over one saddle at one site, by harmonic transition-state theory. Each takes its method's energies, and r²SCAN+rVV10's quantum vibrations of the atoms that the zero-point terms cover, with those under 50 cm⁻¹ raised to that. The spread is that of the methods with dispersion. It isn't the whole error, since tunnelling, other paths, anharmonic motion and the other atoms' entropy are left out. None is given where a barrier is too low for the theory, or from a molecule that the method binds by under 3kT. They haven't been checked against measurements, and aren't rates of growth or etching.", "tables": [{"of": "From the gas over the saddle. It's for a free site and an ideal gas at 1 Torr, and holds while adsorbed molecules mostly desorb again. None is given where they would mostly fill the site.", "rates": [{"celsius": 400, "log10_per_second": {"r²SCAN+rVV10": -1.0, "HSE06-D3(BJ)": -0.4, "rev-vdW-DF2": -0.8, "RPBE": -5.1}, "spread_in_decades": 0.6}, {"celsius": 600, "log10_per_second": {"r²SCAN+rVV10": -0.3, "HSE06-D3(BJ)": 0.1, "rev-vdW-DF2": -0.2, "RPBE": -3.5}, "spread_in_decades": 0.4}, {"celsius": 800, "log10_per_second": {"r²SCAN+rVV10": 0.1, "HSE06-D3(BJ)": 0.4, "rev-vdW-DF2": 0.2, "RPBE": -2.5}, "spread_in_decades": 0.3}, {"celsius": 1000, "log10_per_second": {"r²SCAN+rVV10": 0.4, "HSE06-D3(BJ)": 0.7, "rev-vdW-DF2": 0.5, "RPBE": -1.8}, "spread_in_decades": 0.3}]}, {"of": "From the adsorbed complex over the saddle. The molecule can desorb instead, so this doesn't rank gases by how readily they react.", "rates": [{"celsius": 400, "log10_per_second": {"r²SCAN+rVV10": 6.5, "HSE06-D3(BJ)": 5.8, "rev-vdW-DF2": 6.6, "RPBE": null}, "spread_in_decades": 0.8}, {"celsius": 600, "log10_per_second": {"r²SCAN+rVV10": 7.7, "HSE06-D3(BJ)": 7.1, "rev-vdW-DF2": 7.8, "RPBE": null}, "spread_in_decades": 0.7}, {"celsius": 800, "log10_per_second": {"r²SCAN+rVV10": 8.4, "HSE06-D3(BJ)": 8.0, "rev-vdW-DF2": 8.5, "RPBE": null}, "spread_in_decades": 0.5}, {"celsius": 1000, "log10_per_second": {"r²SCAN+rVV10": 8.9, "HSE06-D3(BJ)": 8.5, "rev-vdW-DF2": 9.0, "RPBE": null}, "spread_in_decades": 0.5}]}, {"of": "Backwards from the path's end over the saddle.", "rates": [{"celsius": 400, "log10_per_second": {"r²SCAN+rVV10": 1.8, "HSE06-D3(BJ)": 1.1, "rev-vdW-DF2": 2.6, "RPBE": 3.4}, "spread_in_decades": 1.5}, {"celsius": 600, "log10_per_second": {"r²SCAN+rVV10": 4.4, "HSE06-D3(BJ)": 3.8, "rev-vdW-DF2": 5.0, "RPBE": 5.6}, "spread_in_decades": 1.2}, {"celsius": 800, "log10_per_second": {"r²SCAN+rVV10": 6.0, "HSE06-D3(BJ)": 5.5, "rev-vdW-DF2": 6.4, "RPBE": 7.0}, "spread_in_decades": 0.9}, {"celsius": 1000, "log10_per_second": {"r²SCAN+rVV10": 7.1, "HSE06-D3(BJ)": 6.7, "rev-vdW-DF2": 7.5, "RPBE": 7.9}, "spread_in_decades": 0.8}]}]}, "notes": ["HSE06-D3(BJ)'s values are less sure, since the program warned of the surface before the step, the saddle, the path's end and the adsorbed complex (dispersion reference change, gap may close)."], "states": {"about": "All of these are r²SCAN+rVV10's, unless a key names another method. An atom's number is its place in the cell, and a bonded neighbour is any atom within about 1.3 times the sum of the covalent radii, which at a saddle can be a mere contact. Energies count from the surface before the step, with any arriving gas far away. An imaginary wavenumber is from DFT's curvature along a direction that the optimiser's model gave, so its size is a lower limit. Stiff vibrations are the harmonic ones above 1300 cm⁻¹, of the atoms around the reacting bonds alone. Bader's charges are left out where their basins were doubtful, and on a slab with covalent bonds between like atoms, where their signs can mislead. Löwdin's are on another scale, and are too positive by the electrons that their orbitals miss, as their mean shows. Atoms' moments are Hirshfeld's. A slab's gap and edges are those of the whole thin slab at its k-points, surface states and underside included, so they aren't the material's own. Those points omit Γ, so they can overstate even the slab's gap, and serve only to compare states. Where a molecule has no bound empty level, its LUMO is a state of its box. The dipole is the whole cell's, and is positive where its positive end is on top.", "in_order": [{"state": "the surface before the step", "is": "a minimum", "bonded_neighbours_Å": {"Si11": "Si23 2.35, Si27 2.35, As12 2.42", "As12": "Si11 2.42, Si28 2.43, Si24 2.43"}, "loewdin_charges_e": {"Si11": 0.14, "As12": -0.1, "mean of all atoms": 0.04}, "moments_muB": {"cell": 1.0, "Si11": 0.56}, "gap_eV": {"r²SCAN+rVV10": 0.6, "HSE06-D3(BJ)": 0.96}, "band_edges_from_the_vacuum_eV": {"r²SCAN+rVV10": {"highest_filled": -5.32, "lowest_empty": -4.72}, "HSE06-D3(BJ)": {"highest_filled": -5.47, "lowest_empty": -4.52}}, "dipole_e_Å": -0.32}, {"state": "the arriving gas", "is": "a molecule of SiH₂Cl₂", "lengths_Å": {"Si145–H148": 1.47}, "stiff_vibrations_per_cm": [2268, 2280], "bonded_neighbours_Å": {"Si145": "H148 1.47, H149 1.47, Cl146 2.04, Cl147 2.04", "H148": "Si145 1.47"}, "loewdin_charges_e": {"Si145": 0.97, "H148": -0.08, "mean of all atoms": 0.07}, "homo_lumo_gap_eV": {"r²SCAN+rVV10": 7.38, "HSE06-D3(BJ)": 8.03}}, {"state": "the adsorbed complex", "is": "a minimum off the path, the lowest that was found with the gas whole, which may lie at another site", "energy_eV": -0.46, "lengths_Å": {"Si145–H148": 1.47, "Cl146–Si15": 3.05, "Cl147–Si11": 3.78}, "stiff_vibrations_per_cm": [2262, 2288], "bonded_neighbours_Å": {"Si11": "Si23 2.35, Si27 2.35, As12 2.42", "Si15": "Si31 2.33, Si27 2.33, Si16 2.34", "Si145": "H149 1.47, H148 1.47, Cl147 2.04, Cl146 2.06", "Cl146": "Si145 2.06", "Cl147": "Si145 2.04", "H148": "Si145 1.47"}, "loewdin_charges_e": {"Si11": 0.12, "Si15": 0.24, "Si145": 0.94, "Cl146": -0.18, "Cl147": -0.22, "H148": -0.08, "mean of all atoms": 0.04}, "moments_muB": {"cell": 1.0, "Si11": 0.53}, "gap_eV": {"r²SCAN+rVV10": 0.6, "HSE06-D3(BJ)": 0.96}, "dipole_e_Å": 0.01}, {"state": "the path's start", "is": "a minimum", "energy_eV": -0.08, "lengths_Å": {"Si145–As12": 3.79, "H148–Si11": 1.87, "Si145–H148": 1.54}}, {"state": "the saddle", "is": "a saddle", "energy_eV": 0.25, "lengths_Å": {"Si145–As12": 2.83, "H148–Si11": 1.61, "Si145–H148": 1.7}, "angles_deg": {"H148–Si145–As12": 76, "Si145–H148–Si11": 123}, "imaginary_wavenumber_per_cm": 133, "stiff_vibrations_per_cm": [1679, 2262], "bonded_neighbours_Å": {"Si11": "H148 1.61, Si23 2.34, Si27 2.35, Si145 2.91, As12 2.38", "As12": "Si11 2.38, Si24 2.43, Si28 2.45, Si145 2.83", "Si145": "H149 1.47, H148 1.70, Cl146 2.03, Cl147 2.06, As12 2.83, Si11 2.91", "H148": "Si11 1.61, Si145 1.70"}, "loewdin_charges_e": {"Si11": 0.31, "As12": -0.14, "Si145": 0.95, "H148": -0.07, "mean of all atoms": 0.04}, "moments_muB": {"cell": -1.0, "Si4": -0.14, "Si7": -0.13, "Si15": -0.13}, "gap_eV": {"r²SCAN+rVV10": 0.12, "HSE06-D3(BJ)": 0.2}, "dipole_e_Å": -0.22}, {"state": "the path's end", "is": "a minimum", "energy_eV": -1.25, "lengths_Å": {"Si145–As12": 2.36, "H148–Si11": 1.49, "Si145–H148": 3.87}, "stiff_vibrations_per_cm": [2191, 2257], "bonded_neighbours_Å": {"Si11": "H148 1.49, Si27 2.36, Si23 2.36, As12 2.45", "As12": "Si145 2.36, Si24 2.43, Si28 2.44, Si11 2.45", "Si145": "H149 1.47, Cl146 2.03, Cl147 2.03, As12 2.36", "H148": "Si11 1.49"}, "loewdin_charges_e": {"Si11": 0.27, "As12": -0.02, "Si145": 0.88, "H148": -0.03, "mean of all atoms": 0.04}, "moments_muB": {"cell": 1.0, "Si4": 0.15, "Si7": 0.13}, "gap_eV": {"r²SCAN+rVV10": 0.11, "HSE06-D3(BJ)": 0.17}, "dipole_e_Å": -0.18}]}, "structures": {"about": "Positions in Å of the reacting groups and the atoms that hold them, with the vacuum along +z. The slab is periodic in its plane, so two bonded atoms may be printed a cell apart. The minima and saddles are r²SCAN+rVV10's.", "the path's start": "Si11 8.65 7.66 14.57; As12 10.96 7.68 15.14; Si23 7.80 5.67 13.72; Si24 11.39 5.70 13.78; Si27 7.78 9.65 13.72; Si28 11.39 9.65 13.78; Si145 8.24 7.63 17.79; Cl146 8.79 9.55 18.12; Cl147 6.50 7.16 18.72; H148 7.92 7.54 16.29; H149 9.31 6.68 18.12", "the saddle": "Si11 8.59 7.68 14.66; As12 10.95 7.68 15.04; Si23 7.79 5.72 13.70; Si24 11.39 5.68 13.74; Si27 7.78 9.68 13.73; Si28 11.40 9.71 13.76; Si145 9.45 7.26 17.41; Cl146 9.70 9.12 18.17; Cl147 7.88 6.32 18.38; H148 8.27 7.60 16.24; H149 10.56 6.34 17.68", "the path's end": "Si11 8.43 7.69 14.95; As12 10.88 7.68 14.86; Si23 7.79 5.77 13.73; Si24 11.39 5.61 13.69; Si27 7.79 9.61 13.74; Si28 11.41 9.77 13.72; Si145 11.90 7.40 16.97; Cl146 12.86 9.10 17.51; Cl147 10.51 6.89 18.36; H148 8.09 7.68 16.39; H149 12.89 6.31 16.83"}, "run_times": ["relaxations with the learned potential PET-MAD and D3(BJ) (144 atoms): 69 s on 8 vCPUs (AMD EPYC).", "r²SCAN+rVV10 relaxation in our DFT code, with the learned potential PET-MAD choosing the steps, 5 runs (144 to 149 atoms): 276 to 1,589 s each on 16 vCPUs (AMD EPYC).", "r²SCAN+rVV10 single point in our DFT code, with a search for lower electronic states, 8 runs (144 to 149 atoms): 161 to 642 s each on 16 vCPUs (AMD EPYC, Intel Xeon).", "search for the step's paths with the learned potential PET-MAD and D3(BJ), 3 runs (149 to 163 atoms): 1,271 to 7,095 s each on 16 vCPUs (AMD EPYC).", "r²SCAN+rVV10 relaxation of a molecule in our DFT code, with the learned potential PET-MAD choosing the steps (5 atoms): 17 s on 8 vCPUs (AMD EPYC).", "r²SCAN+rVV10 single point of a molecule in our DFT code, with a search for lower electronic states (5 atoms): 21 s on 8 vCPUs (AMD EPYC).", "r²SCAN+rVV10 search for saddles and their ends in our DFT code, with the learned potential PET-MAD choosing the steps (149 atoms): 4,888 s on 16 vCPUs (AMD EPYC).", "rev-vdW-DF2 single point of a molecule in our DFT code, with a search for lower electronic states (5 atoms): 11 s on 8 vCPUs (AMD EPYC).", "RPBE single point of a molecule in our DFT code, with a search for lower electronic states (5 atoms): 7 s on 8 vCPUs (AMD EPYC).", "HSE06-D3(BJ) single point of a molecule in our DFT code, with a search for lower electronic states (5 atoms): 16 s on 8 vCPUs (AMD EPYC).", "rev-vdW-DF2 single point in our DFT code, with a search for lower electronic states (144 atoms): 156 s on 16 vCPUs (AMD EPYC).", "RPBE single point in our DFT code, with a search for lower electronic states (144 atoms): 97 s on 16 vCPUs (AMD EPYC).", "HSE06-D3(BJ) single point in our DFT code, with a search for lower electronic states (144 atoms): 25 s on one H200.", "rev-vdW-DF2 single points on 3 structures in our DFT code, with a search for lower electronic states (149 atoms): 782 s on 16 vCPUs (AMD EPYC).", "RPBE single points on 3 structures in our DFT code, with a search for lower electronic states (149 atoms): 500 s on 16 vCPUs (AMD EPYC).", "HSE06-D3(BJ) single points on 3 structures in our DFT code, with a search for lower electronic states (149 atoms): 76 s on one H200.", "r²SCAN+rVV10 force constants by finite differences in our DFT code, 4 runs (144 to 149 atoms): 960 to 3,724 s each on 16 vCPUs (AMD EPYC).", "r²SCAN+rVV10 force constants by finite differences in our DFT code (5 atoms): 58 s on 8 vCPUs (AMD EPYC)."]}